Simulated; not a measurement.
{"material": "amorphous SiO₂/largely crystalline HfO₂ with an oxide layer of 75% Nb and 25% B", "family": "dipole layers between amorphous silica and largely crystalline hafnia", "design": {"dopant": "Nb", "codopant": "B", "share": 25}, "added_cations_1e14_per_cm2": {"B": 1.81, "Nb": 5.44}, "method": "Learned potentials made this structure. NEP89 quenched the two films, and PET-MAD relaxed them, and then, with every mass set to 25 u, melted the middle of the stack at 5000 K, held it at 3200 K for 4.5 ps, cooled it to 1400 K in 9 ps and then to 100 K, and relaxed it. r²SCAN at 500 eV (PAW, Γ point, dipole correction) then relaxed it for up to 12 steps, towards 0.12 eV/Å. Atoms tagged 0 stayed where the potentials put them, and those tagged 2 moved as one body. The undoped stacks' and crystalline oxides' values were calculated beforehand in the DFT code, with the same PAW files. A threshold shift is the vacuum step of a blank, which is the same stack with a layer of HfO₂, less this stack's.", "check_against_measurements": "This method missed its check: for six elements, differences between mean shifts were 0.32 V off, where 0.25 was allowed and predicting no change gives 0.44. That supports a large change's direction, and not its size. The other quantities are unchecked. No measured shift was compared for B. No measured shift was compared for Nb.", "limits": "There is no silicon channel, gate metal or fixed charge, and the layer was put at the interface by hand. The potentials have no explicit long-range electrostatics. PET-MAD's energies favour large dipoles more than r²SCAN's do, so it probably exaggerates differences between layers. The slab's free faces can set its gap. The melt's height is fixed by an assumed volume for each oxide, which the added thickness mostly repeats.", "note": "This is one small glass. Its step scatters from glass to glass by 0.6 to 1.2 V, depending on the layer, so only the mean of many is a prediction. A state's shares are as the DFT code divides it among the atoms, and another division would give other shares.", "zero_of_the_shifts": "The blank only adds HfO₂ to HfO₂, which should shift nothing, yet its vacuum step lies 0.26 ± 0.05 V from that of the stack with no layer, for an unknown cause. So the zero of these shifts is unsure by about that much, and those from the blank were mostly more negative than the measured ones. This layer's mean shift is negative from the blank and positive from the stack with no layer, so the calculation doesn't show which way it moves a threshold.", "threshold_shift_of_all_cells_V": {"mean": -0.247, "standard_error": 0.063, "cells": 122, "mean_from_the_stack_with_no_layer": 0.011}, "r2SCAN": {"vacuum_step_hafnia_less_silica_eV": 0.116, "slab_gap_eV": 2.246, "highest_filled_state_shares": {"O": 0.95, "Si": 0.0, "Hf": 0.04, "Nb": 0.0, "B": 0.0}, "lowest_empty_state_shares": {"O": 0.35, "Si": 0.01, "Hf": 0.03, "Nb": 0.6, "B": 0.0}, "threshold_shift_V": -1.755, "largest_force_left_eV_per_angstrom": 0.096, "dopants": {"B": {"effective_coordination_number": 2.96, "oxygen_bond_angstrom": 1.378, "share_of_its_oxygens_on_Si": 0.17, "share_of_its_oxygens_on_Hf": 0.67}, "Nb": {"effective_coordination_number": 4.4, "oxygen_bond_angstrom": 1.905, "share_of_its_oxygens_on_Si": 0.3, "share_of_its_oxygens_on_Hf": 0.67}}, "Si_O_Si_bridges": 40, "oxygens_on_one_Si": 16, "O_O_bonds": 0}, "HSE06_on_that_structure": {"vacuum_step_hafnia_less_silica_eV": 0.066, "slab_gap_eV": 3.287}, "structure_from_the_learned_potentials": {"cell_angstrom": [10.5, 10.5, 29.0], "elements": "O O Si O Si O Si O O O O Si O Si O O Si O O O O O O Si O O O O Si O O O Si Si Si O O Si O O Si O Si O O Si Si O O Si O Si Si O Si Si O O O O O O O O O O O Si O O Si Si O O Hf Hf O O O Hf Hf O O O O Hf Hf O Hf O Hf Hf O O O O O O O Hf Hf O O O O O O O O O Hf Hf O O O Hf Hf O O Hf O Hf O O O O Hf O Hf Hf O Hf Hf O O O O O Hf O Hf O O O O Nb O Nb O O O O O O O O O B O Nb O O O Nb O Nb O Nb B O", "tags": "00001100111011010101000000110000100001011011001110101111010001100100101011122122111212212221211121221111211112211212122221222111222112221212122111111111111111111111111111", "positions_angstrom": [[2.664, 7.051, 7.248], [5.564, 3.476, 7.719], [6.219, 0.589, 6.749], [2.446, 10.055, 8.659], [3.527, 4.307, 11.507], [3.192, 8.579, 11.702], [6.163, 3.412, 6.218], [1.375, 8.033, 5.215], [7.016, 1.186, 12.783], [7.018, 7.015, 9.986], [8.812, 6.15, 11.803], [8.824, 4.387, 7.036], [3.179, 5.907, 11.445], [7.1, 2.102, 11.465], [7.292, 1.156, 7.861], [0.626, 5.336, 10.727], [5.41, 6.345, 5.725], [4.161, 7.213, 9.532], [6.736, 7.254, 5.416], [0.209, 9.768, 10.082], [0.376, 8.959, 7.466], [8.032, 5.595, 7.716], [9.531, 3.603, 8.277], [0.558, 3.048, 8.299], [3.46, 4.846, 8.297], [6.916, 9.828, 6.014], [4.387, 3.739, 12.795], [6.926, 9.815, 9.71], [0.179, 8.973, 5.868], [4.008, 6.889, 5.031], [3.392, 2.081, 8.319], [5.607, 4.732, 5.401], [0.671, 3.785, 11.235], [7.649, 8.38, 6.206], [3.836, 6.4, 8.174], [9.908, 4.815, 5.896], [5.872, 1.86, 5.752], [10.346, 9.331, 11.62], [5.21, 6.528, 7.324], [1.735, 7.732, 9.667], [9.914, 4.736, 16.668], [7.77, 8.082, 7.817], [2.996, 7.355, 10.663], [9.546, 6.998, 9.464], [9.162, 8.438, 5.569], [3.307, 0.58, 7.697], [8.104, 6.834, 8.742], [0.304, 7.773, 11.783], [3.768, 0.12, 16.591], [0.934, 4.253, 5.79], [2.136, 3.531, 11.952], [4.21, 3.451, 8.583], [7.179, 0.929, 9.446], [8.326, 1.529, 10.443], [1.158, 9.099, 8.916], [4.14, 9.409, 12.742], [0.987, 2.714, 5.169], [4.27, 3.674, 10.224], [1.383, 4.032, 7.32], [1.86, 5.415, 5.157], [4.829, 0.07, 7.445], [0.888, 2.912, 9.865], [2.185, 1.338, 14.594], [2.594, 0.757, 6.242], [7.766, 3.491, 6.237], [9.991, 3.588, 12.289], [0.278, 0.039, 5.361], [2.464, 6.873, 5.628], [4.001, 8.994, 14.266], [0.528, 1.597, 7.55], [10.102, 6.556, 10.95], [1.073, 1.298, 6.02], [10.247, 3.333, 15.82], [6.529, 9.844, 15.421], [7.183, 4.727, 20.229], [2.42, 8.682, 23.548], [0.95, 8.685, 22.155], [0.808, 8.813, 15.053], [8.921, 8.693, 21.948], [2.422, 1.68, 23.548], [7.154, 1.092, 14.777], [10.247, 6.81, 20.239], [5.164, 6.939, 16.008], [1.275, 10.433, 23.969], [8.672, 9.168, 11.729], [2.422, 5.178, 23.546], [10.338, 3.431, 22.433], [2.619, 3.813, 19.927], [7.675, 5.183, 23.532], [3.72, 6.931, 23.918], [5.084, 6.932, 22.443], [1.074, 10.104, 18.476], [3.718, 10.431, 23.923], [0.239, 3.352, 20.382], [7.579, 5.948, 14.292], [10.307, 8.487, 18.062], [8.921, 1.682, 21.95], [7.969, 7.393, 17.452], [0.953, 5.181, 22.15], [5.082, 10.432, 22.445], [3.298, 1.943, 16.842], [5.82, 4.452, 16.06], [5.222, 9.952, 20.225], [7.697, 6.632, 20.001], [3.667, 8.686, 21.962], [3.294, 3.514, 15.352], [3.52, 5.026, 17.703], [4.896, 2.511, 17.837], [7.405, 9.369, 19.291], [6.197, 8.683, 22.149], [5.086, 3.431, 22.442], [0.957, 5.24, 19.82], [6.099, 5.134, 18.544], [6.199, 1.68, 22.156], [5.369, 3.737, 20.441], [10.34, 6.932, 22.431], [3.606, 8.499, 19.679], [8.972, 6.935, 23.901], [6.529, 10.43, 23.967], [7.674, 8.684, 23.534], [8.925, 5.184, 21.948], [4.134, 5.182, 19.687], [1.274, 3.432, 23.969], [8.97, 10.435, 23.911], [3.671, 1.679, 21.962], [2.515, 6.558, 19.738], [1.019, 7.508, 16.506], [0.386, 4.935, 17.944], [7.676, 1.681, 23.538], [10.336, 10.435, 22.435], [3.719, 3.428, 23.918], [4.873, 9.055, 16.112], [1.81, 1.965, 20.228], [6.199, 5.183, 22.148], [6.53, 3.436, 23.964], [1.277, 6.93, 23.964], [4.93, 6.941, 20.354], [8.969, 3.434, 23.904], [7.075, 6.091, 16.144], [3.671, 5.178, 21.962], [8.323, 4.625, 12.974], [0.953, 1.683, 22.153], [6.531, 6.934, 23.962], [0.207, 0.405, 20.054], [5.661, 8.948, 12.183], [3.915, 5.286, 16.005], [2.499, 6.439, 15.607], [7.073, 8.573, 11.046], [7.321, 1.914, 16.594], [7.09, 3.665, 11.801], [2.387, 8.468, 17.816], [10.153, 6.13, 15.872], [9.429, 1.234, 14.801], [8.308, 4.627, 16.977], [5.147, 1.762, 14.742], [0.331, 10.275, 12.814], [7.703, 3.15, 19.145], [6.021, 9.438, 19.265], [0.6, 0.328, 16.605], [0.658, 0.171, 14.785], [2.609, 10.229, 19.822], [3.904, 0.55, 12.59], [5.978, 1.661, 10.293], [8.627, 7.912, 19.098], [1.933, 1.703, 18.236], [6.61, 3.282, 17.627], [5.249, 8.831, 18.237], [3.757, 2.149, 13.68], [9.359, 2.631, 15.056], [8.253, 3.157, 14.468]]}, "structure_after_r2SCAN": {"cell_angstrom": [10.5, 10.5, 29.0], "elements": "O O Si O Si O Si O O O O Si O Si O O Si O O O O O O Si O O O O Si O O O Si Si Si O O Si O O Si O Si O O Si Si O O Si O Si Si O Si Si O O O O O O O O O O O Si O O Si Si O O Hf Hf O O O Hf Hf O O O O Hf Hf O Hf O Hf Hf O O O O O O O Hf Hf O O O O O O O O O Hf Hf O O O Hf Hf O O Hf O Hf O O O O Hf O Hf Hf O Hf Hf O O O O O Hf O Hf O O O O Nb O Nb O O O O O O O O O B O Nb O O O Nb O Nb O Nb B O", "tags": "00001100111011010101000000110000100001011011001110101111010001100100101011122122111212212221211121221111211112211212122221222111222112221212122111111111111111111111111111", "positions_angstrom": [[2.664, 7.051, 7.248], [5.564, 3.476, 7.719], [6.219, 0.589, 6.749], [2.446, 10.055, 8.659], [3.586, 4.251, 11.514], [3.146, 8.51, 11.677], [6.163, 3.412, 6.218], [1.375, 8.033, 5.215], [7.111, 0.929, 12.666], [7.028, 6.986, 9.978], [8.835, 5.967, 11.763], [8.824, 4.387, 7.036], [3.21, 5.848, 11.435], [7.165, 1.983, 11.462], [7.292, 1.156, 7.861], [0.66, 5.248, 10.67], [5.41, 6.345, 5.725], [4.173, 7.19, 9.533], [6.736, 7.254, 5.416], [0.201, 9.681, 10.055], [0.376, 8.959, 7.466], [8.032, 5.595, 7.716], [9.531, 3.603, 8.277], [0.558, 3.048, 8.299], [3.46, 4.846, 8.297], [6.916, 9.828, 6.014], [4.448, 3.679, 12.788], [6.956, 9.777, 9.681], [0.179, 8.973, 5.868], [4.008, 6.889, 5.031], [3.392, 2.081, 8.319], [5.607, 4.732, 5.401], [0.738, 3.711, 11.217], [7.649, 8.38, 6.206], [3.836, 6.4, 8.174], [9.908, 4.815, 5.896], [5.872, 1.86, 5.752], [10.368, 9.206, 11.583], [5.21, 6.528, 7.324], [1.753, 7.68, 9.622], [10.042, 4.369, 16.502], [7.77, 8.082, 7.817], [2.987, 7.288, 10.651], [9.558, 6.937, 9.447], [9.162, 8.438, 5.569], [3.307, 0.58, 7.697], [8.109, 6.828, 8.741], [0.315, 7.648, 11.741], [3.958, -0.146, 16.531], [0.934, 4.253, 5.79], [2.201, 3.462, 11.912], [4.21, 3.451, 8.583], [7.211, 0.889, 9.434], [8.383, 1.48, 10.394], [1.18, 9.061, 8.904], [4.128, 9.286, 12.714], [0.987, 2.714, 5.169], [4.324, 3.655, 10.208], [1.383, 4.032, 7.32], [1.86, 5.415, 5.157], [4.829, 0.07, 7.445], [0.923, 2.848, 9.84], [2.34, 1.046, 14.626], [2.594, 0.757, 6.242], [7.766, 3.491, 6.237], [10.085, 3.474, 12.28], [0.278, 0.039, 5.361], [2.464, 6.873, 5.628], [4.008, 8.789, 14.211], [0.528, 1.597, 7.55], [10.102, 6.434, 10.923], [1.073, 1.298, 6.02], [10.394, 2.989, 15.628], [6.6, 9.522, 15.267], [7.27, 4.404, 20.072], [2.474, 8.259, 23.358], [1.004, 8.262, 21.964], [0.951, 8.521, 14.878], [8.974, 8.27, 21.757], [2.476, 1.257, 23.357], [7.267, 0.761, 14.665], [10.32, 6.39, 20.058], [5.264, 6.634, 15.889], [1.328, 10.01, 23.778], [8.702, 9.063, 11.728], [2.475, 4.755, 23.355], [10.392, 3.008, 22.242], [2.719, 3.393, 19.726], [7.728, 4.76, 23.342], [3.773, 6.508, 23.727], [5.138, 6.509, 22.252], [1.155, 9.703, 18.347], [3.772, 10.008, 23.732], [0.34, 2.928, 20.198], [7.698, 5.749, 14.326], [10.479, 8.061, 17.914], [8.975, 1.259, 21.76], [8.149, 7.041, 17.401], [1.007, 4.758, 21.959], [5.136, 10.009, 22.254], [3.342, 1.623, 16.733], [5.913, 4.121, 15.92], [5.308, 9.568, 20.058], [7.766, 6.326, 19.897], [3.72, 8.263, 21.771], [3.368, 3.202, 15.234], [3.592, 4.727, 17.504], [4.957, 2.227, 17.694], [7.527, 9.024, 19.168], [6.25, 8.26, 21.958], [5.139, 3.008, 22.251], [1.053, 4.82, 19.656], [6.254, 4.832, 18.336], [6.252, 1.257, 21.965], [5.466, 3.375, 20.231], [10.393, 6.509, 22.24], [3.716, 8.101, 19.496], [9.025, 6.512, 23.71], [6.582, 10.007, 23.776], [7.727, 8.26, 23.343], [8.978, 4.761, 21.756], [4.212, 4.783, 19.48], [1.328, 3.009, 23.778], [9.023, 10.012, 23.72], [3.724, 1.256, 21.771], [2.59, 6.161, 19.542], [1.164, 7.18, 16.309], [0.494, 4.489, 17.795], [7.73, 1.258, 23.347], [10.39, 10.012, 22.244], [3.772, 3.005, 23.727], [4.957, 8.744, 16.02], [1.917, 1.562, 20.087], [6.252, 4.76, 21.957], [6.583, 3.013, 23.772], [1.33, 6.506, 23.773], [5.02, 6.522, 20.156], [9.023, 3.011, 23.713], [7.156, 5.78, 16.184], [3.724, 4.755, 21.771], [8.41, 4.456, 13.007], [1.006, 1.26, 21.962], [6.584, 6.511, 23.771], [0.264, -0.081, 19.918], [5.641, 8.83, 12.147], [4.048, 5.001, 15.823], [2.647, 6.136, 15.37], [7.076, 8.55, 11.03], [7.433, 1.557, 16.472], [7.13, 3.523, 11.859], [2.575, 8.11, 17.579], [10.358, 5.748, 15.709], [9.522, 0.914, 14.651], [8.442, 4.27, 16.813], [5.31, 1.564, 14.572], [0.435, 10.137, 12.736], [7.792, 2.83, 18.991], [6.152, 9.064, 19.127], [0.585, -0.015, 16.508], [0.792, -0.118, 14.711], [2.699, 9.809, 19.674], [3.926, 0.412, 12.543], [6.018, 1.607, 10.289], [8.785, 7.568, 19.06], [1.995, 1.279, 18.105], [6.695, 2.927, 17.478], [5.407, 8.453, 18.078], [3.86, 2.019, 13.639], [9.467, 2.304, 14.896], [8.356, 2.86, 14.35]]}, "run_times": ["melt and quench of 2 cells with the learned potential PET-MAD, 64 runs (170 atoms): 2,084 to 5,626 s each on 4 vCPUs (AMD EPYC, Intel Xeon).", "r²SCAN relaxation, 126 runs (170 atoms): 123 to 1,141 s each on 16 vCPUs (AMD EPYC, Intel Xeon).", "HSE06 single point, 4 runs (170 atoms): 560 to 1,243 s each on 16 vCPUs (Intel Xeon)."]}